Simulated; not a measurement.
{"formula": "KUS3", "space_group": "Pm-3m", "property": "refractive index and optical absorption", "method": {"name": "r²SCAN+rVV10 by independent particles, moved to HSE06's gap, without excitons, local fields, phonons or spin–orbit coupling", "program": "dft", "known_error": "We have no test on magnets, and in our tests on 54 other crystals with direct gaps over 1.2 eV, it missed the refractive index measured below the gap by 3% on average."}, "notes": ["In a magnet one shift for all transitions is crude, and those within an ion's own shell, which colour many such crystals, are missing. With uranium, spin–orbit coupling could lower the edge by anything from almost nothing to about 1.2 eV, and no value from this spectrum is corrected for that. If p, d or f levels of uranium form a band edge, spin–orbit coupling mixes them, which can brighten a weak or forbidden transition, though not one that parity forbids. r²SCAN+rVV10 misplaces the f levels of uranium, so the transitions from or to them are unreliable.", "Spin–orbit coupling, which is left out, splits a partly filled f shell, and may change the gap and this spectrum markedly.", "The onsets share the error of HSE06's gap. We have no test on such magnets, and in our tests on four magnetic dioxides of actinides HSE06 missed the measured gap by 0.3 eV on average.", "The remaining notes are on the crystal's structure and ground state.", "A partly filled 5f shell has several states in r²SCAN, and a calculation can end in one that is up to 0.1 eV per atom above the lowest, with another gap and another ranking of the magnetic orders.", "The ground state's moments on uranium are the spins alone, without the orbital moments that spin–orbit coupling brings. The real moments on uranium, and their order, may be quite different, or they may vanish.", "r²SCAN puts the filled 5f levels of uranium too high and the empty ones too low, so the real gap may be much wider than r²SCAN's.", "r²SCAN+rVV10 can choose the wrong magnetic order, or give one to a crystal that really has none."], "caution": "Some of these results are doubtful; see the notes after them.", "structure": {"cell": {"a": 5.17}, "sites": [["K", "1a", 0, 0, 0], ["U", "1b", 0.5, 0.5, 0.5], ["S", "3c", 0, 0.5, 0.5]], "relaxed_in": "r²SCAN+rVV10", "starting_structure": "a calculated one, made by putting other elements into a structure from the Materials Project or the Crystallography Open Database and relaxing it with the learned potential PET-OMat"}, "values": {"refractive_index_at_long_wavelengths": 2.8, "electronic_permittivity": 7.85, "refractive_index_at_589_nm": 2.82, "abbe_number": null, "onset_of_direct_absorption_at_1_per_μm_eV": 1.6, "onset_above_band_gap_eV": 0.0, "onset_of_direct_absorption_at_10_per_μm_eV": 1.72, "direct_absorption_at_589_nm_per_μm": 29, "efficiency_of_an_ideal_solar_cell_0.5_μm_thick_by_direct_absorption_percent": 30.4}, "ground_state": {"method": "r²SCAN+rVV10", "program": "dft", "energy_above_hull_meV_per_atom": 13, "magnetic_order": "antiferromagnetic"}, "notes_on_the_results": {"notes": ["Every transition is moved up by 0.57 eV, which makes the least direct gap 1.60 eV, as in HSE06. That is also its band gap.", "The transition across r²SCAN+rVV10's least direct gap is weak: its Kane energy 2|p|²/m is 0.84 eV, as a mean over polarisations. Several states lie at each end, and the Kane energy is summed over those at one end. The first transition at that point whose mean Kane energy is 1 eV or more lies 0.36 eV higher.", "Up to 9 eV, the mean ε₂, smoothed by 0.1 eV, has 5 peaks, of which the lowest in energy and the most prominent are 8.9 at 1.9 eV, 8.2 at 4.4 eV, 4.3 at 6.8 eV and 5.2 at 8.4 eV.", "Light of 589 nm lies above the direct gap, so the index there is the real part of a complex one, which we haven't tested and which can change fast with the wavelength. The index doesn't rise from 656 nm to 486, where it is 3.30 and 2.39, so it has no Abbe number.", "Sunlight (AM1.5G) offers 25.6 mA/cm² above the band gap of 1.60 eV, of which a film 500 nm thick on a mirror, with no reflection at its front, absorbs 25.4. With only the radiative loss of a perfect absorber with that gap, a film's efficiency would be 30.4%."]}, "run_times": {"this_property": ["HSE06 single point with band energies, 2 runs (10 atoms, 3×3×3 k-mesh, bands at 3 k-points, spin-polarised): 69 s to 3.5 min each on 16 vCPUs (AMD EPYC).", "PBEsol+U single point, 3 runs (10 atoms, 2×2×2 k-mesh, spin-polarised): 5 to 8 s each on 4 vCPUs, summing to 19 s.", "PBEsol+U search for the lowest filling of the orbitals (10 atoms, 2×2×2 k-mesh, spin-polarised, light settings): 53 s on 4 vCPUs (AMD EPYC).", "r²SCAN+rVV10 single point with independent-particle optics, 2 runs (10 atoms, 5×5×5 k-mesh, spin-polarised): 16 s (1 k-point for the optics, 40 empty bands) and 90 s (74 empty bands, k·p interpolation between the k-points) on 4 vCPUs (AMD EPYC).", "Together these used 87 vCPU-minutes."]}}